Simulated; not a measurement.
{"formula": "Ni3In2S2", "space_group": "R-3m", "property": "Bader charges", "method": {"name": "r²SCAN, with Bader's analysis of the density", "program": "our DFT code", "known_error": "In our tests on over 100 crystals, our DFT code's and VASP's mean charges of an element differed by 0.01 e in the median, and by about 0.3 e at most, in perchlorates, where our DFT code's match a calculation with all the electrons."}, "notes": ["Sites are numbered by element in the order of the structure's list, and are given only where an element's atoms differ by 0.05 e or more.", "A Bader charge is not an oxidation state: in a salt it's usually smaller, and in an alloy it also counts how the atoms share the space.", "Our own script averages the atoms' charges, and gives any maximum of the density on a bond between two like atoms of a non-metal or metalloid to those atoms.", "Electrons between the atoms, as in an electride, count as an atom's unless the density has a maximum there."], "structure": {"cell": {"a": 5.375, "c": 13.487}, "sites": [["Ni", "9d", 0.5, 0, 0.5], ["In", "3a", 0, 0, 0], ["In", "3b", 0, 0, 0.5], ["S", "6c", 0, 0, 0.2769]], "relaxed_in": "r²SCAN", "starting_structure": "a calculated one from the Materials Project"}, "values": {"mean_charges_e": {"Ni": 0.04, "In": 0.69, "S": -0.76}, "charges_of_unlike_sites_e": {"In1": 0.72, "In2": 0.67}, "mean_basin_volumes_Å3": {"Ni": 12.2, "In": 18.4, "S": 19.5}}, "ground_state": {"method": "r²SCAN", "program": "our DFT code", "energy_above_hull_meV_per_atom": 0, "magnetic_order": "none"}, "run_times": {"this_property": ["Our DFT code, r²SCAN single point with Bader charges (7 atoms, 9×9×9 k-mesh): 9 s on 4 vCPUs (AMD EPYC)."]}}